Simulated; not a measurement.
{"formula": "ErRh4B4", "space_group": "P4_2/nmc", "property": "relaxed structure and formation energy", "method": {"name": "r²SCAN", "program": "our DFT code", "known_error": "On compounds of trivalent lanthanides with 4f in the core in our tests, it missed measured volumes by 1.5% and five formation enthalpies by 0.1 eV per atom on average. Its competing phases and elements may have used any of our builds. Put on one zero, their energies agreed within 0.13 meV per atom in nine of ten, but about one magnetic run in fifty ended in another state."}, "notes": ["A learned potential took the relaxation's first steps, and DFT finished it. No distortion of lower symmetry was looked for, except any that an order of spins or orbitals brings, so the crystal may be unstable against one.", "The hull is built from a list of measured and predicted phases of these elements, in the same method. Most of those were relaxed by a learned potential and then loosely by DFT, which in a few left the potential's cell as it was.", "The states at the Fermi level are averaged over about 0.1 eV.", "Er is calculated as trivalent, with its 4f electrons held in the core, so their moment and levels are left out. Its PAW file is pslibrary's, regenerated with an added f projector that was set by agreement with VASP.", "Holding 4f in the core leaves false steps in formation energy from one lanthanide to the next. The energy above the hull mostly cancels these steps. A frozen 4f shell overstates the lanthanides' contraction."], "values": {"formation_energy_eV_per_atom": -0.648, "energy_above_hull_meV_per_atom": 16, "band_gap_eV": 0.0, "states_at_fermi_level_per_eV_per_atom": 0.46, "unenhanced_sommerfeld_coefficient_mJ_per_K2_per_mol_of_atoms": 1.08, "density_g_per_cm3": 9.97, "volume_Å3_per_atom": 11.51, "magnetic_order_without_4f_moments": "none", "dimensions_of_bonding": 3, "is_polar": false, "nearest_neighbours_Å": {"B–B": 1.8, "Rh–B": 2.19, "Er–Rh": 2.93}, "neighbours": {"Er": "12 Rh (4 at 2.93 and 8 at 3.15 Å) and 12 B (8 at 3.01 and 4 at 3.13 Å)", "Rh": "5 B (2 at 2.19, 2 at 2.21 and 1 at 2.22 Å), 6 Rh at 2.63 to 3.06 Å and 3 Er (1 at 2.93 and 2 at 3.15 Å)", "B": "1 B at 1.80 Å, 5 Rh (2 at 2.19, 2 at 2.21 and 1 at 2.22 Å) and 3 Er (2 at 3.01 and 1 at 3.13 Å)"}, "lowest_mixture_of_other_formulas": [{"formula": "Er2Rh9B6", "space_group": "P6/mmm", "share_of_atoms": 0.63, "formation_energy_eV_per_atom": -0.705, "structure_is_from": "the Materials Project"}, {"formula": "ErRhB4", "space_group": "Pbam", "share_of_atoms": 0.222, "formation_energy_eV_per_atom": -0.7, "structure_is_from": "the Materials Project"}, {"formula": "RhB", "space_group": "P6_3/mmc", "share_of_atoms": 0.148, "formation_energy_eV_per_atom": -0.435, "structure_is_from": "the Materials Project"}], "energy_above_that_mixture_meV_per_atom": 16}, "measured": ["Measured at an unlisted temperature: a = 5.292 Å and c = 7.379 Å (Acta Crystallographica C 40, 1644, 1984; COD 2018884). The relaxed volume is 0.3% larger. In the measured cell, the relaxed fractional coordinates put every atom within 0.04 Å of its measured place.", "The measured magnetic order is ferromagnetic, at 0.54 K, by neutron diffraction, on a single crystal (Sinha et al., Physica B+C, 1982). The calculation holds the 4f electrons of Er in the core, and so leaves out their moments.", "The measured Curie temperature is about 0.9 K (quoted by Prozorov et al., arXiv:0707.0029, 2007). The calculation holds the 4f electrons of Er in the core, and so leaves out their moments.", "The measured direction of the moments is along a (quoted by Prozorov et al., arXiv:0707.0029, 2007). The calculation holds the 4f electrons of Er in the core, and so leaves out their moments.", "The measured superconducting critical temperature is 8.7 K (quoted by Köhler et al., arXiv:0905.4032, 2009).", "A real order can be non-collinear, or repeat over a longer distance than any of the few arrangements that are calculated.", "Measured: band gap 0 eV (a metal, no gap).", "Measured: volume 11.48 Å³/atom (diffraction)."], "structure": {"origin_choice": 2, "cell": {"a": 5.296, "c": 7.388}, "sites": [["Er", "2a", 0.75, 0.25, 0.75], ["Rh", "8g", 0.25, 0.5016, 0.6038], ["B", "8g", 0.25, 0.0801, 0.899]], "relaxed_in": "r²SCAN", "before_relaxation": {"source": "a measured one from the Crystallography Open Database", "space_group": "P4_2/nmc", "origin_choice": 2, "cell": {"a": 5.292, "c": 7.379}, "sites": [["Er", "2a", 0.75, 0.25, 0.75], ["Rh", "8g", 0.25, 0.5011, 0.6047], ["B", "8g", 0.25, 0.0772, 0.9029]]}}, "notes_on_the_results": {"notes": ["The formation energy is relative to hcp Er (taken without spin, though weak 5d moments would lower that metal by about 20 meV per atom in r²SCAN with 4f frozen), fcc Rh and α-rhombohedral B.", "Another structure of this formula, one from the Materials Project in space group Ccce, lies 1 meV per atom below the crystal, which counts as a tie, and has nearly the same volume.", "The relaxed crystal is itself among the listed phases, one from the Materials Project, and the Materials Project or the COD lists a sample in its space group.", "No lower state came from starting with parallel or opposed spins."]}, "run_times": {"relaxation_and_ground_state": ["Our DFT code, r²SCAN single point, 7 runs (18 atoms): from 10 s (150 k-points, light settings) to 29 s (150 k-points, spin-polarised, light settings) on 4 vCPUs (AMD EPYC), summing to 2.3 min.", "Our DFT code, r²SCAN single point, 4 runs (18 atoms): from 10 s (150 k-points, spin-polarised, light settings) to 13 s (490 k-points) on 16 vCPUs (AMD EPYC), summing to 46 s.", "Our DFT code, r²SCAN relaxation (18 atoms, 245 k-points, 4 steps): 12 s on 16 vCPUs (AMD EPYC).", "Our DFT code, r²SCAN single point with band energies (18 atoms, 216 k-points, bands at 123 k-points): 13 s on 16 vCPUs (AMD EPYC).", "Together these used 28 vCPU-minutes."]}}